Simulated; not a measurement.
{"formula": "BaPd2Ge2", "space_group": "I4/mmm", "property": "electric field gradients and quadrupole couplings", "method": {"name": "r²SCAN", "program": "our DFT code", "known_error": "In our tests on 74 crystals, 83 quadrupole couplings of various elements lay typically 10% from the measured ones, and within 25% four times in five, though small ones can be far off."}, "notes": ["The gradients are for atoms at rest. Vzz is the tensor's principal value of largest size. A coupling is the size of eQVzz/h, for the isotope's tabulated quadrupole moment Q (Stone, IAEA, INDC(NDS)-0833, 2021).", "The gradient at Pd is what is left of large parts that cancel. In our repeats of gradients over 0.3 × 10²¹ V/m² that passed our other checks, our DFT code's and VASP's sizes differed by over a quarter at 3 of 36 sites of Pd and 12 of 55 of Pt."], "caution": "Some of these results are doubtful; see the notes after them.", "values": {"sites": {"Ba": {"Vzz_1e21_V_per_m2": -6.86, "asymmetry": 0.0, "Vzz_axis": "along c (towards a neighbouring Ge)", "isotope": "137Ba", "quadrupole_coupling_size_MHz": 39.1, "highest_NQR_line_MHz": 19.6}, "Pd": {"Vzz_1e21_V_per_m2": 3.74, "asymmetry": 0.0, "isotope": "105Pd", "quadrupole_coupling_size_MHz": 59.7, "highest_NQR_line_MHz": 17.9}, "Ge": {"Vzz_1e21_V_per_m2": 7.86, "asymmetry": 0.0, "isotope": "73Ge", "quadrupole_coupling_size_MHz": 37.2, "highest_NQR_line_MHz": 6.21}}}, "structure": {"cell": {"a": 4.447, "c": 11.267}, "sites": [["Ba", "2a", 0, 0, 0], ["Pd", "4d", 0, 0.5, 0.25], ["Ge", "4e", 0, 0, 0.3527]], "relaxed_in": "r²SCAN", "starting_structure": "a calculated one from the Open Quantum Materials Database"}, "ground_state": {"method": "r²SCAN", "program": "our DFT code", "energy_above_hull_meV_per_atom": 29, "magnetic_order": "none"}, "notes_on_the_results": {"notes": ["At Pd and Ge, a coarser mesh of k-points may change the gradient by up to a quarter, or by 0.04 × 10²¹ V/m² where it is small.", "The remaining notes are on the crystal's structure and ground state.", "The crystal lies 29 meV per atom above another structure of this formula, one from Alexandria in space group Cmcm."]}, "run_times": {"this_property": ["Our DFT code, r²SCAN single point with electric field gradients (5 atoms, 3,888 k-points): 13 s on 16 vCPUs (Intel Xeon).", "Our DFT code, r²SCAN single point with electric field gradients (5 atoms, 1,600 k-points): 21 s on 4 vCPUs (Intel Xeon).", "Together these used 4.9 vCPU-minutes."]}}